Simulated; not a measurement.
{"formula": "Sc2IrGe2", "space_group": "P4/mbm", "property": "Bader charges", "method": {"name": "r²SCAN, with Bader's analysis of the density", "program": "our DFT code", "known_error": "In our tests on over 100 crystals, our DFT code's and VASP's mean charges of an element differed by 0.01 e in the median, and by about 0.3 e at most, in perchlorates, where our DFT code's match a calculation with all the electrons."}, "notes": ["A Bader charge is not an oxidation state: in a salt it's usually smaller, and in an alloy it also counts how the atoms share the space.", "Our own script averages the atoms' charges, and gives any maximum of the density on a bond between two like atoms of a non-metal or metalloid to those atoms.", "Electrons between the atoms, as in an electride, count as an atom's unless the density has a maximum there.", "The values leave out spin–orbit coupling."], "structure": {"cell": {"a": 6.457, "c": 4.152}, "sites": [["Sc", "4g", 0.1722, 0.6722, 0], ["Ir", "2b", 0, 0, 0.5], ["Ge", "4h", 0.3633, 0.8633, 0.5]], "relaxed_in": "r²SCAN", "starting_structure": "a calculated one from the Alexandria database"}, "values": {"mean_charges_e": {"Sc": 1.54, "Ir": -1.38, "Ge": -0.85}, "mean_basin_volumes_Å3": {"Sc": 11.2, "Ir": 25.2, "Ge": 19.5}}, "ground_state": {"method": "r²SCAN", "program": "our DFT code", "energy_above_hull_meV_per_atom": 9, "magnetic_order": "none"}, "run_times": {"this_property": ["Our DFT code, r²SCAN single point with Bader charges (10 atoms, 504 k-points): 24 s on 4 vCPUs (AMD EPYC)."]}}